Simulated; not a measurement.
{"formula": "Mn5Co", "space_group": "Cmmm", "property": "relaxed structure and formation energy", "method": {"name": "r²SCAN", "program": "dft", "known_error": "On magnetic metals in our tests, it missed measured formation enthalpies by 0.08 eV per atom and volumes by 2% on average. Its competing phases and elements may have used one too. Put on one zero, their energies agreed within 0.13 meV per atom in nine of ten, but about one magnetic run in fifty ended in another state."}, "notes": ["A learned potential took the relaxation's first steps, and DFT finished it. No distortion of lower symmetry was looked for, except any that an order of spins or orbitals brings, so the crystal may be unstable against one.", "The hull is built from a list of measured and predicted phases of these elements, in the same method. Most of those were relaxed by a learned potential and then loosely by DFT, which in a few left the potential's cell as it was.", "In our tests the cohesive energies of 22 transition metals missed by 0.4 eV per atom on average, and a compound carries its elements' errors in proportion.", "The states at the Fermi level are averaged over about 0.1 eV.", "A label such as Mn1 counts that element's sites, in the structure's order.", "The formation energy is relative to antiferromagnetic δ-Mn (lower in r²SCAN than its usual form) and ferromagnetic fcc Co (lower in r²SCAN than its usual form).", "r²SCAN puts the magnetic metals Cr, Fe and Co too low in energy beside many of their compounds, so one that has been made can seem unstable, most of all where that element is among its competing phases. In our tests, the formation energies of CoSb, Co₂P, Zr₂Co, HfCo₂, FeGe, FeSi and Cr₃Si lay about 0.1 to 0.2 eV per atom above measured ones, but those of Pt's alloys with Cr or Fe (CrPt₃, FePt, FePt₃ and Fe₃Pt) lay about as far below.", "r²SCAN can give a metal moments that are too large, or that the real one lacks, and can choose the wrong order.", "r²SCAN's large moments on Mn made several metals' volumes over 5% too large in our tests."], "values": {"formation_energy_eV_per_atom": -0.062, "energy_above_hull_meV_per_atom": 52, "cohesive_energy_eV_per_atom": 3.54, "band_gap_eV": 0.0, "states_at_fermi_level_per_eV_per_atom": 0.66, "unenhanced_sommerfeld_coefficient_mJ_per_K2_per_mol_of_atoms": 1.56, "density_g_per_cm3": 6.8, "volume_Å3_per_atom": 13.57, "magnetic_order": "antiferromagnetic", "kind_of_order_is_decided_in_this_method": true, "net_moment_μB_per_formula_unit": 0.0, "dimensions_of_bonding": 3, "is_polar": false, "nearest_neighbours_Å": {"Mn–Co": 2.58, "Mn–Mn": 2.58}, "neighbours": {"Mn1": "10 Mn (4 at 2.58, 4 at 2.60 and 2 at 3.05 Å) and 4 Co at 3.00 Å", "Mn2": "2 Co at 2.58 Å and 12 Mn at 2.58 to 3.05 Å", "Mn3": "11 Mn (6 at 2.60 to 2.62 and 5 at 3.00 to 3.01 Å) and 3 Co (2 at 2.60 and 1 at 3.01 Å)", "Co": "14 Mn (8 at 2.58 to 2.60 and 6 at 3.00 to 3.01 Å)"}, "lowest_mixture_of_other_formulas": [{"formula": "Mn2Co", "space_group": "I4/mmm", "share_of_atoms": 0.5, "formation_energy_eV_per_atom": -0.227, "structure_is_from": "our own calculations"}, {"formula": "Mn", "share_of_atoms": 0.5}], "energy_above_that_mixture_meV_per_atom": 52}, "structure": {"cell": {"a": 4.245, "b": 9.044, "c": 4.243}, "sites": [["Mn", "2a", 0, 0, 0], ["Mn", "4i", 0, 0.3375, 0], ["Mn", "4j", 0, 0.1667, 0.5], ["Co", "2c", 0.5, 0, 0.5]], "relaxed_in": "r²SCAN", "before_relaxation": {"source": "a calculated one from the Alexandria database", "space_group": "P-62m", "cell": {"a": 4.311, "c": 3.969}, "sites": [["Mn", "2c", "1/3", "2/3", 0], ["Mn", "3g", 0.3323, 0, 0.5], ["Co", "1a", 0, 0, 0]]}}, "notes_on_the_results": {"notes": ["The crystal's relaxation began in space group P-62m with 6 atoms in the primitive cell, and didn't keep that symmetry.", "Another structure of this formula, one from Alexandria in space group Cmmm too, lies 5 meV per atom above the crystal, which counts as a tie, and has nearly the same volume."]}, "run_times": {"relaxation_and_ground_state": ["The learned potential PET-OMat, first guess at the structure, which DFT may not use (6 atoms): 12 s on 4 vCPUs (AMD EPYC).", "r²SCAN single point, 9 runs (spin-polarised): from 52 s (6 atoms, 640 k-points, light settings) to 6.6 min (6 atoms, 810 k-points, light settings) on 4 vCPUs (AMD EPYC), summing to 31 min.", "r²SCAN single point, 2 runs (spin-polarised, light settings): 3.1 min (6 atoms, 640 k-points) and 3.1 min (12 atoms, 320 k-points) on 16 vCPUs (AMD EPYC).", "r²SCAN relaxation, 9 runs (spin-polarised): from 15 s (12 atoms, 216 k-points, 2 steps) to 48 s (12 atoms, 216 k-points, 14 steps) on 16 vCPUs (AMD EPYC), summing to 4.5 min.", "r²SCAN relaxation (6 atoms, 576 k-points, spin-polarised, 4 steps): 24 s on 4 vCPUs (AMD EPYC).", "r²SCAN single point, 9 runs (spin-polarised): from 13 s (6 atoms, 640 k-points, light settings) to 46 s (6 atoms, 1,452 k-points) on 4 vCPUs (AMD EPYC), summing to 4.1 min.", "r²SCAN single point, 8 runs (spin-polarised): from 10 s (12 atoms, 320 k-points, light settings) to 21 s (12 atoms, 512 k-points) on 16 vCPUs (AMD EPYC), summing to 1.9 min.", "r²SCAN relaxation, with its SCF unconverged (12 atoms, 252 k-points, spin-polarised, 1 step): 2.7 min on 16 vCPUs (AMD EPYC).", "r²SCAN relaxation (12 atoms, 252 k-points, spin-polarised, 11 steps): 9.5 min on 16 vCPUs (AMD EPYC).", "r²SCAN single point with band energies (12 atoms, 512 k-points, bands at 246 k-points, spin-polarised): 35 s on 16 vCPUs (AMD EPYC).", "Together these used 9.1 vCPU-hours."]}}